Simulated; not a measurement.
{"material": "amorphous SiO₂/largely crystalline HfO₂ with an oxide layer of Ba, at 3.6×10¹⁴ cations/cm²", "family": "thinner and thicker dipole layers between amorphous silica and largely crystalline hafnia", "design": {"dopant": "Ba", "codopant": null, "share": 50, "cations": 4}, "added_cations_1e14_per_cm2": {"Ba": 3.63}, "method": "Learned potentials made this structure. NEP89 quenched the two films, and PET-MAD relaxed them, and then, with every mass set to 25 u, melted the middle of the stack at 5000 K, held it at 3200 K for 4.5 ps, cooled it to 1400 K in 9 ps and then to 100 K, and relaxed it. r²SCAN at 500 eV (PAW, Γ point, dipole correction) then relaxed it for up to 12 steps, towards 0.12 eV/Å. Atoms tagged 0 stayed where the potentials put them, and those tagged 2 moved as one body. The undoped stacks' and crystalline oxides' values were calculated beforehand in the DFT code, with the same PAW files. A threshold shift is the vacuum step of a blank, which is the same stack with a layer of HfO₂, less this stack's. The blank's layer has as many cations as this one. What HSE06 adds to the blank is taken from a blank with eight. No cell was tested for whether bonds still join the silica to the hafnia.", "check_against_measurements": "At this dose the method failed its check. With La, Al and Y, mean shifts from the blank were 0.165 V off, where predicting no shift gives 0.166, though the three came out in the measured order. From the stack with no layer, which wasn't the check's zero, they were 0.05 V off. The measured values were interpolated or scaled from other doses, and the other elements and quantities are unchecked at this one. No measured shift was compared for Ba.", "limits": "There is no silicon channel, gate metal or fixed charge, and the layer was put at the interface by hand. The potentials have no explicit long-range electrostatics. PET-MAD's energies favour large dipoles more than r²SCAN's do, so it probably exaggerates differences between layers. The slab's free faces can set its gap. The melt's height is fixed by an assumed volume for each oxide, which the added thickness mostly repeats.", "note": "This is one small glass. Its step scatters from glass to glass by 0.6 to 1.2 V, depending on the layer, so only the mean of many is a prediction. A state's shares are as the DFT code divides it among the atoms, and another division would give other shares.", "zero_of_the_shifts": "The blank only adds HfO₂ to HfO₂, which should shift nothing, yet its vacuum step lies 0.21 ± 0.05 V from that of the stack with no layer, for an unknown cause. So the zero of these shifts is unsure by about that much, and those from the blank were mostly more negative than the measured ones.", "threshold_shift_of_all_cells_V": {"mean": -0.871, "standard_error": 0.087, "cells": 127, "mean_from_the_stack_with_no_layer": -0.658}, "r2SCAN": {"vacuum_step_hafnia_less_silica_eV": 0.395, "slab_gap_eV": 3.682, "highest_filled_state_shares": {"O": 0.93, "Si": 0.0, "Hf": 0.03, "Ba": 0.04}, "lowest_empty_state_shares": {"O": 0.72, "Si": 0.25, "Hf": 0.0, "Ba": 0.03}, "threshold_shift_V": -1.203, "largest_force_left_eV_per_angstrom": 0.119, "dopants": {"Ba": {"effective_coordination_number": 4.65, "oxygen_bond_angstrom": 2.675, "share_of_its_oxygens_on_Si": 0.19, "share_of_its_oxygens_on_Hf": 0.88}}, "Si_O_Si_bridges": 47, "oxygens_on_one_Si": 2, "O_O_bonds": 0}, "HSE06_on_that_structure": {"vacuum_step_hafnia_less_silica_eV": 0.303, "slab_gap_eV": 4.576}, "structure_from_the_learned_potentials": {"cell_angstrom": [10.5, 10.5, 28.0], "elements": "O Si Si O O Si Si O O Si O O Si O O O O O Si O O O O O O O O O Si O O Si O O O Si Si O O O Si O O O Si O O Si O O Si Si Si O Si O O O O Si O O Si Si Si O Si Si O O O O Hf Hf O Hf Hf O O O Hf Hf O O O O O O O O O O Hf O O O Hf Hf Hf O O O O O O Hf O Hf O O O O O O O O O Hf Hf Hf O O O Hf O O O Hf O O Hf Hf Hf O O Hf O O Hf O O Hf O Hf Ba O O Ba O Ba Ba O", "tags": "10001011111010010011000010101010111011110000100001011100011010100010011012111211221212221212222112122111222112121122222121111112121121222211112211111111", "positions_angstrom": [[10.246, 0.084, 9.904], [2.773, 7.508, 6.019], [5.548, 6.995, 6.824], [3.584, 1.217, 7.764], [2.659, 1.633, 10.307], [3.217, 6.475, 8.53], [10.456, 5.06, 10.528], [2.738, 2.619, 12.906], [4.352, 10.19, 9.895], [4.564, 9.842, 11.483], [8.314, 2.518, 9.134], [2.497, 7.604, 7.619], [2.428, 1.4, 11.924], [8.548, 8.969, 5.862], [0.393, 4.509, 6.598], [10.339, 8.988, 12.058], [6.854, 7.806, 7.335], [10.115, 5.268, 8.961], [3.911, 1.169, 9.35], [4.483, 8.266, 11.788], [9.142, 8.653, 8.432], [6.147, 5.694, 6.062], [2.276, 0.732, 5.632], [8.913, 0.657, 7.399], [1.469, 4.545, 10.911], [10.33, 0.14, 5.254], [0.816, 1.001, 12.149], [8.212, 4.478, 7.305], [10.181, 0.016, 11.525], [4.796, 1.503, 5.482], [9.313, 4.029, 11.097], [2.027, 4.667, 6.552], [2.882, 6.58, 10.083], [8.685, 0.269, 12.098], [5.18, 2.137, 9.709], [0.05, 9.358, 8.852], [5.39, 3.734, 9.498], [3.379, 0.113, 12.29], [6.023, 10.432, 11.974], [1.952, 7.729, 12.277], [6.69, 4.342, 6.762], [7.545, 0.778, 5.138], [4.416, 7.71, 5.867], [2.776, 3.269, 6.142], [7.306, 0.656, 11.317], [5.593, 3.934, 7.905], [2.401, 5.958, 5.584], [9.656, 5.201, 7.414], [9.346, 6.672, 6.803], [7.338, 2.261, 11.549], [8.824, 0.057, 5.867], [2.974, 5.202, 10.968], [0.698, 7.828, 11.307], [0.91, 8.336, 9.782], [1.202, 10.078, 5.959], [2.55, 5.073, 8.04], [4.798, 6.534, 8.184], [10.304, 6.478, 11.299], [4.085, 4.334, 10.207], [6.364, 1.635, 5.895], [6.735, 4.334, 10.205], [6.475, 1.238, 7.477], [7.97, 3.324, 10.505], [3.366, 1.736, 6.249], [7.773, 1.135, 8.461], [0.888, 9.844, 7.55], [3.467, 7.36, 12.718], [8.456, 7.984, 7.127], [6.737, 3.186, 5.65], [6.547, 8.292, 14.95], [7.404, 0.214, 9.75], [1.851, 8.677, 5.366], [4.388, 2.956, 18.742], [4.522, 2.145, 22.436], [9.393, 6.426, 15.566], [8.097, 3.351, 18.712], [0.839, 8.542, 18.661], [2.771, 0.997, 22.86], [3.708, 7.674, 14.237], [8.282, 9.608, 17.002], [2.769, 10.062, 21.333], [6.274, 10.061, 21.331], [4.496, 6.251, 16.56], [4.522, 3.398, 20.854], [1.481, 6.881, 17.66], [6.274, 8.688, 22.801], [9.772, 8.687, 22.812], [8.033, 8.65, 20.849], [9.757, 2.081, 18.995], [2.769, 6.249, 22.861], [4.658, 1.006, 18.029], [4.522, 0.673, 21.045], [9.769, 4.807, 21.337], [8.021, 5.926, 21.041], [6.273, 0.996, 22.859], [0.868, 9.799, 17.13], [7.861, 8.681, 18.635], [4.521, 7.396, 22.433], [4.866, 8.024, 15.835], [1.013, 8.65, 20.849], [8.024, 3.4, 20.852], [5.974, 8.132, 17.861], [3.572, 5.741, 12.374], [9.294, 0.983, 15.393], [1.021, 0.677, 21.044], [2.768, 4.809, 21.339], [4.52, 5.923, 21.046], [0.92, 3.155, 18.724], [6.179, 3.987, 19.113], [6.273, 3.438, 22.807], [2.679, 9.654, 19.139], [8.024, 0.676, 21.041], [0.867, 4.375, 17.071], [9.709, 9.847, 19.197], [1.02, 3.398, 20.857], [2.767, 8.689, 22.801], [6.271, 6.248, 22.86], [8.024, 2.143, 22.435], [6.271, 4.81, 21.336], [4.71, 9.531, 18.66], [4.522, 8.648, 20.849], [2.547, 4.659, 15.097], [9.486, 7.409, 18.5], [9.545, 0.726, 17.38], [6.5, 10.099, 19.331], [4.072, 3.585, 16.894], [9.842, 4.634, 19.244], [8.023, 7.396, 22.432], [2.547, 1.929, 18.895], [9.767, 3.435, 22.811], [3.719, 3.096, 14.741], [2.509, 0.64, 17.248], [1.018, 7.396, 22.434], [2.839, 4.514, 19.044], [9.768, 6.244, 22.862], [9.772, 10.058, 21.335], [9.771, 0.992, 22.862], [1.019, 5.924, 21.046], [2.807, 5.294, 17.004], [8.345, 4.571, 17.166], [0.828, 1.83, 17.042], [9.954, 5.826, 17.316], [2.771, 3.438, 22.812], [1.02, 2.143, 22.439], [0.305, 2.862, 14.735], [5.63, 3.141, 14.538], [7.734, 1.801, 17.553], [6.79, 5.277, 15.421], [3.876, 9.477, 16.762], [9.108, 8.757, 14.692], [6.487, 0.898, 15.634], [3.062, 1.394, 15.49]]}, "structure_after_r2SCAN": {"cell_angstrom": [10.5, 10.5, 28.0], "elements": "O Si Si O O Si Si O O Si O O Si O O O O O Si O O O O O O O O O Si O O Si O O O Si Si O O O Si O O O Si O O Si O O Si Si Si O Si O O O O Si O O Si Si Si O Si Si O O O O Hf Hf O Hf Hf O O O Hf Hf O O O O O O O O O O Hf O O O Hf Hf Hf O O O O O O Hf O Hf O O O O O O O O O Hf Hf Hf O O O Hf O O O Hf O O Hf Hf Hf O O Hf O O Hf O O Hf O Hf Ba O O Ba O Ba Ba O", "tags": "10001011111010010011000010101010111011110000100001011100011010100010011012111211221212221212222112122111222112121122222121111112121121222211112211111111", "positions_angstrom": [[10.226, 0.073, 9.896], [2.773, 7.508, 6.019], [5.548, 6.995, 6.824], [3.584, 1.217, 7.764], [2.632, 1.569, 10.268], [3.217, 6.475, 8.53], [10.448, 5.042, 10.528], [2.732, 2.54, 12.838], [4.365, 10.145, 9.846], [4.547, 9.778, 11.44], [8.31, 2.519, 9.122], [2.497, 7.604, 7.619], [2.401, 1.322, 11.886], [8.548, 8.969, 5.862], [0.393, 4.509, 6.598], [10.304, 8.945, 12.03], [6.854, 7.806, 7.335], [10.115, 5.268, 8.961], [3.909, 1.133, 9.348], [4.489, 8.203, 11.747], [9.142, 8.653, 8.432], [6.147, 5.694, 6.062], [2.276, 0.732, 5.632], [8.913, 0.657, 7.399], [1.456, 4.515, 10.879], [10.33, 0.14, 5.254], [0.793, 0.944, 12.126], [8.212, 4.478, 7.305], [10.147, -0.025, 11.522], [4.796, 1.503, 5.482], [9.292, 4.024, 11.085], [2.027, 4.667, 6.552], [2.864, 6.556, 10.073], [8.653, 0.234, 12.073], [5.169, 2.114, 9.705], [0.05, 9.358, 8.852], [5.375, 3.711, 9.498], [3.335, 0.018, 12.224], [5.993, 10.397, 11.941], [1.95, 7.71, 12.255], [6.69, 4.342, 6.762], [7.545, 0.778, 5.138], [4.416, 7.71, 5.867], [2.776, 3.269, 6.142], [7.28, 0.632, 11.309], [5.593, 3.934, 7.905], [2.401, 5.958, 5.584], [9.656, 5.201, 7.414], [9.346, 6.672, 6.803], [7.33, 2.24, 11.537], [8.824, 0.057, 5.867], [2.959, 5.171, 10.958], [0.697, 7.809, 11.295], [0.91, 8.323, 9.765], [1.202, 10.078, 5.959], [2.55, 5.073, 8.04], [4.798, 6.534, 8.184], [10.299, 6.459, 11.289], [4.064, 4.313, 10.175], [6.364, 1.635, 5.895], [6.719, 4.314, 10.205], [6.475, 1.238, 7.477], [7.956, 3.308, 10.5], [3.366, 1.736, 6.249], [7.773, 1.135, 8.461], [0.888, 9.844, 7.55], [3.465, 7.323, 12.706], [8.456, 7.984, 7.127], [6.737, 3.186, 5.65], [6.602, 7.671, 14.889], [7.391, 0.21, 9.733], [1.851, 8.677, 5.366], [4.288, 2.623, 18.664], [4.422, 1.799, 22.331], [9.485, 5.989, 15.383], [7.992, 3.057, 18.601], [0.752, 8.225, 18.552], [2.671, 0.651, 22.755], [3.703, 7.631, 14.216], [8.162, 9.309, 16.897], [2.669, 9.717, 21.227], [6.175, 9.715, 21.226], [4.47, 5.844, 16.383], [4.422, 3.052, 20.749], [1.432, 6.56, 17.586], [6.174, 8.342, 22.696], [9.672, 8.341, 22.707], [7.933, 8.304, 20.744], [9.65, 1.768, 18.88], [2.67, 5.903, 22.756], [4.563, 0.691, 17.92], [4.422, 0.328, 20.94], [9.67, 4.461, 21.232], [7.922, 5.58, 20.936], [6.173, 0.65, 22.754], [0.781, 9.447, 16.991], [7.779, 8.368, 18.544], [4.422, 7.05, 22.328], [4.925, 7.63, 15.834], [0.914, 8.304, 20.744], [7.924, 3.054, 20.747], [5.896, 7.785, 17.791], [3.561, 5.708, 12.351], [9.198, 0.698, 15.295], [0.921, 0.331, 20.938], [2.669, 4.463, 21.234], [4.421, 5.577, 20.941], [0.837, 2.807, 18.639], [6.078, 3.657, 19.015], [6.174, 3.092, 22.702], [2.577, 9.328, 19.013], [7.924, 0.331, 20.935], [0.809, 4.038, 16.986], [9.612, 9.522, 19.077], [0.921, 3.052, 20.752], [2.668, 8.343, 22.695], [6.172, 5.902, 22.754], [7.924, 1.798, 22.329], [6.172, 4.464, 21.231], [4.615, 9.217, 18.571], [4.423, 8.302, 20.744], [2.468, 4.393, 15.018], [9.4, 7.107, 18.306], [9.44, 0.431, 17.269], [6.412, 9.774, 19.218], [3.946, 3.247, 16.814], [9.751, 4.313, 19.125], [7.924, 7.05, 22.327], [2.456, 1.583, 18.795], [9.668, 3.09, 22.705], [3.671, 2.826, 14.736], [2.434, 0.301, 17.126], [0.918, 7.051, 22.328], [2.749, 4.177, 18.958], [9.669, 5.898, 22.756], [9.672, 9.712, 21.229], [9.672, 0.647, 22.756], [0.92, 5.578, 20.94], [2.726, 4.992, 16.921], [8.236, 4.295, 17.051], [0.751, 1.488, 16.951], [9.89, 5.475, 17.216], [2.672, 3.092, 22.707], [0.921, 1.797, 22.334], [0.23, 2.648, 14.716], [5.575, 2.8, 14.444], [7.63, 1.509, 17.443], [6.905, 4.949, 15.077], [3.862, 9.139, 16.666], [9.146, 8.403, 14.709], [6.354, 0.57, 15.592], [2.982, 1.079, 15.362]]}, "run_times": ["melt and quench of 2 cells with the learned potential PET-MAD, 64 runs (152 atoms): 2,449 to 5,325 s each on 4 vCPUs (AMD EPYC, Intel Xeon).", "r²SCAN relaxation, 127 runs (152 atoms): 85 to 1,193 s each on 16 vCPUs (AMD EPYC, Intel Xeon).", "HSE06 single point, 4 runs (152 atoms): 328 to 542 s each on 16 vCPUs (AMD EPYC)."]}